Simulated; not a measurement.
{"formula": "GdScGeH", "space_group": "I4/mmm", "property": "Mössbauer parameters", "of": {"nucleus": "155Gd"}, "method": {"name": "r²SCAN", "program": "dft", "known_error": "In our tests its isomer shifts missed 17 measured ones by 0.02 mm/s on average, of a range of 0.7."}, "notes": ["The parameters are for atoms at rest. Velocities are for the γ ray of 86.5 keV.", "The isomer shift is against a source in SmPd₃, from the density at the nucleus by a straight line that is fitted to the measured shifts of 17 sites. Thirteen of those sites are in closely related silicides, and none is in an oxide. In our tests on three metals, Vzz was 0.4 to 1.6 times the measured one.", "Spin–orbit coupling is left out, which can move the gradients at and beside Gd. In our tests it moved some heavy elements' by next to nothing, and Bi's in Bi₂Se₃ by over half.", "The remaining notes are on the crystal's structure and ground state.", "r²SCAN can choose the wrong magnetic order in a metal."], "caution": "Some of these results are doubtful; see the notes after them.", "structure": {"cell": {"a": 4.161, "c": 16.494}, "sites": [["Gd", "4e", 0, 0, 0.183], ["Sc", "4c", 0, 0.5, 0], ["Ge", "4e", 0, 0, 0.3854], ["H", "4d", 0, 0.5, 0.25]], "relaxed_in": "r²SCAN", "starting_structure": "a calculated one from the Open Quantum Materials Database"}, "values": {"sites": {"Gd": {"isomer_shift_mm_per_s": 0.57, "quadrupole_coupling_mm_per_s": null}}}, "ground_state": {"method": "r²SCAN", "program": "dft", "energy_above_hull_meV_per_atom": 83, "magnetic_order": "antiferromagnetic", "kind_of_order_is_decided_in_this_method": false}, "notes_on_the_results": {"notes": ["At Gd the quadrupole coupling comes out as 0.79 mm/s in size. That isn't given as a value, since a coarser mesh of k-points changes it by 0.52 mm/s.", "No hyperfine field is given, since in our tests at Eu and Gd its contact part was 3 to 8 times the whole measured field.", "The remaining notes are on the crystal's structure and ground state.", "The magnetic order is undecided, since the lowest states are too close to rank with confidence."]}, "run_times": {"this_property": ["r²SCAN single point with electric field gradients, 2 runs (16 atoms, spin-polarised): 69 s (676 k-points) and 80 s (288 k-points) on 16 vCPUs."]}}